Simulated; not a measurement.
{"material": "amorphous SiO₂/largely crystalline HfO₂ with an oxide layer of 50% Be and 50% Sn", "family": "dipole layers between amorphous silica and largely crystalline hafnia", "design": {"dopant": "Sn", "codopant": "Be", "share": 50}, "added_cations_1e14_per_cm2": {"Be": 3.63, "Sn": 3.63}, "method": "Learned potentials made this structure. NEP89 quenched the two films, and PET-MAD relaxed them, and then, with every mass set to 25 u, melted the middle of the stack at 5000 K, held it at 3200 K for 4.5 ps, cooled it to 1400 K in 9 ps and then to 100 K, and relaxed it. r²SCAN at 500 eV (PAW, Γ point, dipole correction) then relaxed it for up to 12 steps, towards 0.12 eV/Å. Atoms tagged 0 stayed where the potentials put them, and those tagged 2 moved as one body. The undoped stacks' and crystalline oxides' values were calculated beforehand in the DFT code, with the same PAW files. A threshold shift is the vacuum step of a blank, which is the same stack with a layer of HfO₂, less this stack's.", "check_against_measurements": "This method missed its check: for six elements, differences between mean shifts were 0.32 V off, where 0.25 was allowed and predicting no change gives 0.44. That supports a large change's direction, and not its size. The other quantities are unchecked. No measured shift was compared for Be. No measured shift was compared for Sn.", "limits": "There is no silicon channel, gate metal or fixed charge, and the layer was put at the interface by hand. The potentials have no explicit long-range electrostatics. PET-MAD's energies favour large dipoles more than r²SCAN's do, so it probably exaggerates differences between layers. The slab's free faces can set its gap. The melt's height is fixed by an assumed volume for each oxide, which the added thickness mostly repeats.", "note": "This is one small glass. Its step scatters from glass to glass by 0.6 to 1.2 V, depending on the layer, so only the mean of many is a prediction. A state's shares are as the DFT code divides it among the atoms, and another division would give other shares.", "zero_of_the_shifts": "The blank only adds HfO₂ to HfO₂, which should shift nothing, yet its vacuum step lies 0.26 ± 0.05 V from that of the stack with no layer, for an unknown cause. So the zero of these shifts is unsure by about that much, and those from the blank were mostly more negative than the measured ones.", "threshold_shift_of_all_cells_V": {"mean": -0.002, "standard_error": 0.074, "cells": 120, "mean_from_the_stack_with_no_layer": 0.257}, "r2SCAN": {"vacuum_step_hafnia_less_silica_eV": -0.807, "slab_gap_eV": 3.026, "highest_filled_state_shares": {"O": 0.95, "Si": 0.0, "Hf": 0.05, "Sn": 0.0, "Be": 0.0}, "lowest_empty_state_shares": {"O": 0.58, "Si": 0.03, "Hf": 0.05, "Sn": 0.32, "Be": 0.01}, "threshold_shift_V": 0.04, "largest_force_left_eV_per_angstrom": 1.871, "dopants": {"Be": {"effective_coordination_number": 3.48, "oxygen_bond_angstrom": 1.61, "share_of_its_oxygens_on_Si": 0.57, "share_of_its_oxygens_on_Hf": 0.57}, "Sn": {"effective_coordination_number": 4.69, "oxygen_bond_angstrom": 2.018, "share_of_its_oxygens_on_Si": 0.41, "share_of_its_oxygens_on_Hf": 0.53}}, "Si_O_Si_bridges": 40, "oxygens_on_one_Si": 16, "O_O_bonds": 0}, "structure_from_the_learned_potentials": {"cell_angstrom": [10.5, 10.5, 28.0], "elements": "O Si Si O O Si Si O O Si O O O O O O Si Si O O O O O Si O O O O O Si O O Si Si Si O O O O O Si O Si O O Si O Si O O O O O O Si Si Si O Si O Si O O O O O Si Si Si O O O O O Hf O O O O O Hf O Hf O Hf O O O O Hf O O O O O Hf O Hf Hf O Hf O O Hf Hf O O O O Hf O O Hf O O Hf Hf O Hf Hf O Hf Hf O O O Hf O O O O Hf O Hf O O Hf Hf O O O O O O Sn O Sn O O O O Sn Be O O O Sn O O Be O Be Be O", "tags": "10001001011011011111001100001111101001110010110010011001110010110010011122221221212122121122222112222121121211221221121211111121211221122211111111111111111111111111", "positions_angstrom": [[0.82, 1.503, 13.232], [0.858, 0.258, 6.417], [0.683, 7.931, 6.07], [0.767, 7.976, 7.7], [6.648, 2.954, 12.786], [5.648, 7.048, 6.324], [1.409, 3.101, 6.482], [4.205, 5.227, 12.415], [6.904, 7.275, 5.272], [2.258, 1.391, 12.302], [0.614, 8.027, 11.818], [8.52, 2.298, 7.945], [7.101, 10.466, 11.712], [3.336, 7.755, 11.932], [2.857, 6.079, 7.789], [2.737, 10.411, 12.718], [0.144, 4.374, 11.811], [5.305, 4.457, 17.842], [8.441, 7.721, 11.355], [2.104, 8.892, 9.844], [10.346, 3.455, 6.224], [1.143, 9.414, 5.536], [0.249, 9.579, 14.503], [9.795, 8.802, 11.259], [4.306, 6.373, 5.668], [8.108, 4.556, 6.723], [7.948, 8.412, 7.356], [8.141, 2.042, 5.472], [9.613, 10.112, 12.113], [7.533, 2.536, 9.244], [7.475, 5.193, 11.46], [10.008, 5.733, 11.156], [4.573, 6.561, 11.626], [8.178, 8.204, 5.736], [6.213, 0.08, 10.393], [1.36, 10.481, 7.94], [1.685, 6.778, 5.542], [2.18, 1.719, 10.679], [6.529, 9.346, 9.371], [1.403, 4.5, 12.8], [8.206, 0.493, 6.025], [6.148, 6.028, 7.472], [7.861, 3.653, 11.982], [6.993, 0.261, 7.12], [0.527, 3.586, 10.425], [1.957, 7.764, 10.99], [1.627, 2.932, 8.07], [8.802, 3.104, 6.548], [10.03, 9.166, 9.682], [5.395, 8.51, 7.053], [6.852, 3.969, 8.974], [8.248, 2.712, 10.686], [1.962, 6.328, 10.259], [9.749, 0.4, 6.54], [2.838, 5.842, 6.195], [1.852, 3.017, 9.698], [8.54, 6.146, 10.682], [4.51, 6.317, 10.007], [6.639, 9.308, 7.789], [1.596, 1.596, 5.849], [10.27, 0.585, 14.223], [2.412, 4.269, 5.91], [5.74, 7.607, 12.126], [4.689, 10.378, 10.865], [9.667, 7.594, 5.546], [8.064, 9.692, 5.031], [3.144, 5.67, 9.345], [0.899, 9.18, 8.791], [7.376, 5.182, 8.041], [8.298, 6.086, 9.08], [9.362, 3.75, 12.653], [3.097, 4.088, 9.712], [4.608, 6.696, 21.158], [4.278, 8.445, 22.969], [3.129, 10.196, 22.543], [7.087, 4.946, 22.923], [0.732, 5.194, 19.126], [9.531, 8.449, 22.966], [7.129, 10.199, 20.963], [5.576, 10.002, 14.056], [0.466, 1.446, 21.436], [0.675, 8.41, 19.391], [5.722, 4.945, 21.444], [6.261, 7.343, 17.315], [3.132, 3.195, 22.54], [1.834, 4.951, 22.919], [8.146, 0.268, 16.861], [7.135, 6.69, 20.961], [3.991, 3.585, 18.103], [7.179, 10.236, 18.752], [4.605, 3.196, 21.15], [4.604, 10.199, 21.158], [9.856, 6.699, 21.153], [1.833, 1.446, 22.909], [9.53, 4.951, 22.969], [7.478, 6.763, 18.795], [2.982, 1.922, 16.125], [8.385, 6.696, 22.546], [5.72, 1.448, 21.448], [9.528, 1.442, 22.964], [8.384, 3.197, 22.551], [4.858, 7.553, 15.309], [1.88, 3.2, 20.957], [1.989, 10.086, 18.81], [4.56, 8.449, 17.634], [7.136, 3.196, 20.965], [3.38, 6.557, 17.511], [9.856, 3.2, 21.161], [0.74, 1.181, 19.092], [6.778, 0.362, 15.314], [9.85, 10.196, 21.148], [7.089, 8.446, 22.915], [9.929, 1.157, 17.566], [1.88, 10.193, 20.956], [1.884, 6.696, 20.956], [7.814, 3.054, 19.005], [6.858, 6.713, 15.455], [4.274, 1.45, 22.969], [4.536, 1.775, 17.457], [3.132, 6.695, 22.544], [3.269, 8.402, 19.218], [1.742, 2.874, 15.032], [1.91, 6.823, 18.882], [0.119, 1.529, 15.557], [8.628, 1.197, 19.168], [7.594, 7.941, 14.098], [0.471, 4.95, 21.442], [0.433, 7.156, 17.309], [1.837, 8.448, 22.913], [5.673, 10.238, 17.03], [5.958, 8.612, 19.308], [8.383, 10.195, 22.545], [7.086, 1.45, 22.924], [10.044, 5.039, 17.461], [8.526, 5.002, 19.085], [4.276, 4.942, 22.964], [0.47, 8.45, 21.438], [5.718, 8.447, 21.444], [0.25, 9.726, 17.355], [3.581, 0.656, 18.659], [5.823, 5.298, 19.134], [6.075, 1.415, 19.236], [8.59, 8.479, 18.668], [0.923, 4.278, 16.129], [3.513, 6.128, 15.562], [3.466, 4.331, 14.596], [1.192, 8.533, 15.87], [9.361, 3.11, 17.573], [3.091, 2.594, 13.041], [8.583, 0.716, 14.035], [5.255, 5.077, 16.315], [5.507, 3.715, 14.29], [7.244, 7.78, 12.658], [8.4, 6.116, 16.788], [6.708, 5.224, 14.194], [5.739, 2.052, 15.405], [4.473, 9.47, 12.579], [2.765, 9.264, 16.855], [6.453, 3.296, 17.59], [10.098, 8.461, 18.207], [1.946, 7.057, 14.805], [2.97, 4.283, 12.907], [8.308, 0.228, 12.533], [6.406, 1.416, 9.494]]}, "structure_after_r2SCAN": {"cell_angstrom": [10.5, 10.5, 28.0], "elements": "O Si Si O O Si Si O O Si O O O O O O Si Si O O O O O Si O O O O O Si O O Si Si Si O O O O O Si O Si O O Si O Si O O O O O O Si Si Si O Si O Si O O O O O Si Si Si O O O O O Hf O O O O O Hf O Hf O Hf O O O O Hf O O O O O Hf O Hf Hf O Hf O O Hf Hf O O O O Hf O O Hf O O Hf Hf O Hf Hf O Hf Hf O O O Hf O O O O Hf O Hf O O Hf Hf O O O O O O Sn O Sn O O O O Sn Be O O O Sn O O Be O Be Be O", "tags": "10001001011011011111001100001111101001110010110010011001110010110010011122221221212122121122222112222121121211221221121211111121211221122211111111111111111111111111", "positions_angstrom": [[0.841, 2.084, 12.79], [0.858, 0.258, 6.417], [0.683, 7.931, 6.07], [0.767, 7.976, 7.7], [6.864, 3.486, 13.043], [5.648, 7.048, 6.324], [1.409, 3.101, 6.482], [4.568, 5.466, 12.239], [6.904, 7.275, 5.272], [2.394, 1.845, 12.284], [0.682, 8.173, 11.776], [8.52, 2.298, 7.945], [7.182, 10.288, 11.626], [3.435, 7.89, 11.837], [2.857, 6.079, 7.789], [2.812, 10.92, 12.926], [0.269, 4.691, 11.63], [5.345, 5.713, 17.368], [8.534, 7.902, 11.217], [2.14, 8.937, 9.8], [10.346, 3.455, 6.224], [1.143, 9.414, 5.536], [0.01, 10.576, 14.328], [9.873, 8.942, 11.186], [4.306, 6.373, 5.668], [8.108, 4.556, 6.723], [7.948, 8.412, 7.356], [8.141, 2.042, 5.472], [9.673, 10.344, 11.852], [7.568, 2.561, 9.284], [7.566, 5.336, 11.34], [10.078, 5.935, 10.84], [4.769, 6.894, 11.434], [8.178, 8.204, 5.736], [6.168, 0.08, 10.408], [1.36, 10.481, 7.94], [1.685, 6.778, 5.542], [2.426, 1.886, 10.624], [6.455, 9.399, 9.344], [1.482, 5.041, 12.65], [8.206, 0.493, 6.025], [6.148, 6.028, 7.472], [8.021, 3.882, 11.96], [6.993, 0.261, 7.12], [0.709, 3.743, 10.386], [2.037, 7.848, 10.979], [1.627, 2.932, 8.07], [8.802, 3.104, 6.548], [10.022, 9.206, 9.587], [5.395, 8.51, 7.053], [6.852, 3.969, 8.974], [8.266, 2.8, 10.745], [2.074, 6.386, 10.284], [9.749, 0.4, 6.54], [2.838, 5.842, 6.195], [2.002, 3.116, 9.645], [8.555, 6.353, 10.568], [4.597, 6.497, 9.858], [6.639, 9.308, 7.789], [1.596, 1.596, 5.849], [10.231, 1.587, 13.899], [2.412, 4.269, 5.91], [5.924, 7.88, 11.829], [4.703, 10.438, 11.0], [9.667, 7.594, 5.546], [8.064, 9.692, 5.031], [3.236, 5.772, 9.321], [0.899, 9.18, 8.791], [7.376, 5.182, 8.041], [8.265, 6.177, 8.985], [9.535, 4.1, 12.542], [3.24, 4.189, 9.639], [4.618, 8.04, 20.682], [4.288, 9.79, 22.492], [3.139, 11.54, 22.066], [7.096, 6.29, 22.446], [0.719, 6.506, 18.69], [9.541, 9.793, 22.49], [7.139, 11.544, 20.487], [5.658, 10.98, 13.864], [0.475, 2.79, 20.96], [0.669, 9.723, 18.913], [5.732, 6.29, 20.968], [6.113, 8.703, 16.704], [3.142, 4.54, 22.064], [1.844, 6.296, 22.442], [8.155, 1.648, 16.369], [7.145, 8.034, 20.485], [4.062, 4.809, 17.632], [7.19, 11.592, 18.259], [4.615, 4.54, 20.673], [4.614, 11.543, 20.682], [9.866, 8.044, 20.677], [1.843, 2.79, 22.432], [9.54, 6.296, 22.493], [7.389, 8.151, 18.259], [2.731, 3.026, 16.035], [8.395, 8.041, 22.07], [5.73, 2.792, 20.971], [9.538, 2.786, 22.488], [8.393, 4.541, 22.075], [4.801, 8.407, 14.311], [1.89, 4.544, 20.48], [1.946, 11.404, 18.381], [4.528, 9.899, 17.33], [7.145, 4.541, 20.488], [3.348, 7.891, 16.999], [9.866, 4.544, 20.684], [0.77, 2.531, 18.666], [6.803, 1.673, 14.772], [9.86, 11.54, 20.672], [7.099, 9.79, 22.438], [9.925, 2.464, 17.14], [1.89, 11.538, 20.479], [1.894, 8.04, 20.48], [7.849, 4.423, 18.547], [6.932, 7.863, 14.991], [4.284, 2.795, 22.492], [4.486, 2.926, 17.045], [3.142, 8.039, 22.068], [3.225, 9.655, 18.833], [1.672, 4.061, 14.838], [1.916, 8.123, 18.435], [0.002, 2.732, 15.067], [8.627, 2.528, 18.704], [7.677, 8.985, 13.63], [0.481, 6.294, 20.965], [0.43, 8.451, 16.859], [1.846, 9.792, 22.437], [5.735, 11.57, 16.636], [6.021, 9.895, 18.847], [8.393, 11.54, 22.068], [7.096, 2.795, 22.447], [10.019, 6.38, 17.078], [8.511, 6.378, 18.618], [4.286, 6.286, 22.487], [0.479, 9.794, 20.962], [5.728, 9.792, 20.968], [0.314, 11.066, 16.944], [3.731, 1.581, 18.176], [5.797, 6.64, 18.619], [6.053, 2.785, 18.741], [8.572, 9.834, 18.121], [0.992, 5.59, 15.807], [3.396, 7.168, 15.147], [3.388, 5.274, 14.349], [1.276, 9.698, 15.45], [9.416, 4.435, 17.137], [3.155, 3.169, 12.9], [8.607, 1.462, 13.514], [5.198, 6.348, 15.841], [5.562, 4.891, 13.956], [7.308, 8.583, 12.174], [8.362, 7.478, 16.385], [6.981, 6.173, 13.985], [5.527, 3.215, 15.113], [4.45, 9.793, 12.855], [2.829, 10.522, 16.315], [6.585, 4.703, 17.068], [10.098, 9.813, 17.733], [1.975, 8.235, 14.346], [3.084, 4.73, 12.709], [8.38, 0.349, 12.442], [6.45, 1.445, 9.583]]}, "run_times": ["melt and quench of 2 cells with the learned potential PET-MAD, 64 runs (164 atoms): 2,167 to 7,486 s each on 4 vCPUs (AMD EPYC, Intel Xeon).", "r²SCAN relaxation, 128 runs (164 atoms): 135 to 988 s each on 16 vCPUs (AMD EPYC, Intel Xeon).", "HSE06 single point, 4 runs (164 atoms): 730 to 1,393 s each on 16 vCPUs (AMD EPYC, Intel Xeon)."]}